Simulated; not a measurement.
{"material": "amorphous SiO₂/largely crystalline HfO₂ with an oxide layer of 75% Tc and 25% Te", "family": "dipole layers between amorphous silica and largely crystalline hafnia", "design": {"dopant": "Te", "codopant": "Tc", "share": 75}, "added_cations_1e14_per_cm2": {"Tc": 5.44, "Te": 1.81}, "method": "Learned potentials made this structure. NEP89 quenched the two films, and PET-MAD relaxed them, and then, with every mass set to 25 u, melted the middle of the stack at 5000 K, held it at 3200 K for 4.5 ps, cooled it to 1400 K in 9 ps and then to 100 K, and relaxed it. r²SCAN at 500 eV (PAW, Γ point, dipole correction) then relaxed it for up to 12 steps, towards 0.12 eV/Å. Atoms tagged 0 stayed where the potentials put them, and those tagged 2 moved as one body. The undoped stacks' and crystalline oxides' values were calculated beforehand in the DFT code, with the same PAW files. A threshold shift is the vacuum step of a blank, which is the same stack with a layer of HfO₂, less this stack's. In trials with Tc alone, no chain of bonds joined the silica to the hafnia in 8 of 11 cells. The shift of such a cell is that of two separate faces with the oxide between them, and not of a bonded gate stack.", "check_against_measurements": "This method missed its check: for six elements, differences between mean shifts were 0.32 V off, where 0.25 was allowed and predicting no change gives 0.44. That supports a large change's direction, and not its size. The other quantities are unchecked. No measured shift was compared for Tc. No measured shift was compared for Te.", "limits": "There is no silicon channel, gate metal or fixed charge, and the layer was put at the interface by hand. The potentials have no explicit long-range electrostatics. PET-MAD's energies favour large dipoles more than r²SCAN's do, so it probably exaggerates differences between layers. The slab's free faces can set its gap. The melt's height is fixed by an assumed volume for each oxide, which the added thickness mostly repeats.", "note": "This is one small glass. Its step scatters from glass to glass by 0.6 to 1.2 V, depending on the layer, so only the mean of many is a prediction. A state's shares are as the DFT code divides it among the atoms, and another division would give other shares.", "zero_of_the_shifts": "The blank only adds HfO₂ to HfO₂, which should shift nothing, yet its vacuum step lies 0.26 ± 0.05 V from that of the stack with no layer, for an unknown cause. So the zero of these shifts is unsure by about that much, and those from the blank were mostly more negative than the measured ones.", "left_out_of_the_mean_because": "the gap was under 0.2 eV", "r2SCAN": {"vacuum_step_hafnia_less_silica_eV": -2.99, "slab_gap_eV": 0.086, "highest_filled_state_shares": {"O": 0.95, "Si": 0.05, "Hf": 0.0, "Tc": 0.0, "Te": 0.0}, "lowest_empty_state_shares": {"O": 0.45, "Si": 0.0, "Hf": 0.03, "Tc": 0.52, "Te": 0.0}, "threshold_shift_V": 1.621, "largest_force_left_eV_per_angstrom": 0.52, "dopants": {"Tc": {"effective_coordination_number": 3.91, "oxygen_bond_angstrom": 1.717, "share_of_its_oxygens_on_Si": 0.08, "share_of_its_oxygens_on_Hf": 0.33}, "Te": {"effective_coordination_number": 3.0, "oxygen_bond_angstrom": 1.877, "share_of_its_oxygens_on_Si": 0.33, "share_of_its_oxygens_on_Hf": 0.67}}, "Si_O_Si_bridges": 46, "oxygens_on_one_Si": 5, "O_O_bonds": 0}, "structure_from_the_learned_potentials": {"cell_angstrom": [10.5, 10.5, 32.0], "elements": "O O Si O O O O Si Si O O Si O O O Si O O Si Si Si O O Si O O O Si O O Si Si O O O O O Si Si O O O Si Si O O Si O O Si O O O O O O O O O Si O Si Si O O O O Si Si O O Si Hf O O O Hf Hf O O O Hf O Hf O Hf Hf O O Hf Hf O O O O Hf O O O O Hf Hf O Hf Hf O O O O O O O O O Hf Hf Hf Hf O O O O O Hf O O Hf O O O O Hf O O O Hf Hf O O O Hf O O O O O Tc O O O Te Te Tc O O O Tc Tc O O O Tc O O O O O O O O O O O O Tc O O", "tags": "100010111010110001101101111100110011101101010001000101011110010100001000112212121111212222222122211212122112112211121222122111111112122211221221111111111111111111111111111111111", "positions_angstrom": [[10.278, 2.599, 11.28], [0.514, 7.755, 8.122], [7.578, 5.099, 6.161], [5.448, 2.96, 7.515], [10.186, 10.45, 11.159], [6.96, 9.418, 5.944], [8.723, 7.312, 11.415], [0.072, 3.594, 12.467], [2.444, 0.664, 9.48], [1.35, 4.02, 5.576], [0.945, 9.358, 12.914], [0.034, 3.964, 6.561], [1.082, 1.492, 9.51], [3.477, 9.78, 13.241], [3.249, 5.728, 5.807], [6.077, 6.374, 8.414], [7.47, 6.648, 5.587], [9.927, 5.928, 9.834], [9.965, 1.309, 10.238], [3.808, 7.034, 6.571], [5.248, 3.118, 11.143], [5.897, 4.506, 11.852], [5.039, 7.69, 5.742], [9.824, 1.824, 14.834], [0.982, 6.644, 11.841], [8.257, 1.443, 10.551], [5.865, 1.695, 10.65], [5.523, 6.085, 11.464], [6.71, 7.757, 7.848], [0.316, 5.029, 7.752], [7.0, 0.625, 9.958], [2.312, 9.586, 12.04], [4.504, 6.445, 7.945], [2.979, 3.756, 7.648], [10.296, 3.091, 13.975], [2.658, 0.32, 11.086], [9.668, 4.939, 12.301], [4.164, 3.02, 8.472], [9.933, 6.253, 11.405], [9.777, 0.578, 13.85], [4.05, 3.232, 5.324], [2.031, 6.21, 9.543], [5.555, 2.891, 5.909], [9.913, 10.0, 12.67], [9.461, 0.794, 8.755], [3.743, 1.508, 8.88], [9.966, 0.881, 7.225], [6.996, 9.561, 10.671], [0.534, 10.145, 6.913], [2.902, 4.169, 6.056], [2.411, 9.718, 8.652], [6.105, 6.265, 9.984], [6.595, 4.036, 5.396], [4.159, 2.638, 12.305], [0.008, 2.388, 6.949], [8.466, 9.238, 12.836], [6.27, 7.393, 12.197], [3.85, 6.101, 11.583], [2.741, 8.316, 11.165], [0.559, 6.25, 8.763], [9.084, 4.483, 5.995], [7.554, 8.412, 11.733], [1.488, 8.949, 7.566], [4.516, 3.788, 9.852], [8.576, 0.774, 6.415], [6.12, 1.372, 5.734], [6.996, 5.216, 7.696], [7.029, 0.372, 6.67], [2.412, 6.748, 11.028], [2.605, 8.134, 6.68], [6.599, 0.377, 8.294], [6.583, 7.89, 6.223], [6.58, 3.912, 22.363], [2.702, 9.222, 23.068], [6.392, 5.546, 26.668], [1.473, 0.298, 24.862], [4.912, 0.28, 22.555], [2.584, 9.045, 25.144], [2.769, 2.237, 14.632], [9.25, 3.797, 24.664], [6.742, 0.332, 21.98], [8.112, 5.589, 19.904], [2.532, 1.949, 23.09], [10.047, 3.515, 22.598], [3.95, 2.048, 26.632], [0.703, 5.608, 20.811], [10.497, 0.295, 26.249], [4.003, 0.299, 24.668], [9.198, 2.048, 26.623], [2.587, 2.048, 25.153], [7.834, 5.546, 25.14], [9.197, 5.551, 26.619], [6.393, 9.041, 26.669], [9.802, 5.355, 15.824], [1.141, 2.046, 26.676], [5.248, 0.293, 26.253], [4.0, 3.795, 24.669], [1.498, 3.851, 21.499], [8.999, 10.38, 20.399], [6.719, 3.794, 24.861], [3.415, 7.352, 22.448], [5.247, 7.293, 26.246], [7.631, 9.216, 18.175], [5.248, 3.794, 26.254], [7.836, 2.045, 25.146], [10.484, 1.517, 22.202], [5.228, 0.868, 19.192], [1.47, 3.796, 24.863], [5.215, 5.622, 22.371], [1.324, 6.979, 19.235], [9.247, 7.295, 24.657], [6.72, 0.295, 24.859], [0.012, 5.484, 22.893], [3.682, 7.753, 20.473], [6.587, 7.238, 22.374], [10.495, 3.796, 26.252], [3.344, 3.65, 22.407], [2.584, 5.548, 25.146], [1.139, 5.549, 26.67], [9.251, 0.3, 24.661], [7.738, 5.563, 23.042], [3.998, 7.294, 24.662], [6.392, 2.042, 26.672], [8.737, 0.255, 22.351], [0.239, 4.9, 18.772], [2.812, 5.486, 23.097], [1.593, 0.19, 22.102], [10.493, 9.487, 22.655], [5.138, 2.52, 22.581], [6.921, 7.013, 20.515], [9.449, 4.262, 20.885], [10.495, 7.296, 26.244], [8.46, 7.76, 15.71], [1.466, 7.296, 24.852], [3.95, 9.044, 26.619], [7.834, 9.045, 25.138], [2.202, 1.797, 16.543], [5.161, 8.638, 22.59], [6.718, 7.295, 24.851], [1.142, 9.043, 26.669], [10.047, 7.515, 22.702], [9.199, 9.047, 26.614], [3.948, 5.549, 26.624], [1.41, 9.642, 20.383], [3.41, 7.751, 15.192], [7.108, 5.411, 15.279], [6.677, 2.421, 16.113], [2.298, 1.113, 18.612], [3.104, 10.413, 16.075], [10.346, 9.616, 17.982], [3.271, 3.7, 13.587], [2.42, 8.517, 19.291], [8.894, 10.233, 18.614], [3.83, 3.151, 20.329], [6.757, 3.464, 17.424], [8.31, 2.188, 15.331], [1.63, 5.256, 17.714], [3.859, 1.821, 19.198], [8.054, 5.986, 17.94], [3.549, 0.55, 21.133], [3.982, 2.608, 17.612], [8.346, 6.147, 16.167], [8.123, 2.412, 22.926], [6.864, 4.163, 20.497], [1.637, 6.549, 16.647], [1.711, 3.937, 12.506], [5.568, 3.019, 14.965], [8.613, 1.267, 17.952], [1.44, 7.248, 21.853], [9.501, 6.847, 20.87], [0.336, 1.512, 16.052], [6.078, 0.946, 16.63], [5.539, 9.377, 15.095], [1.728, 3.79, 16.711], [3.886, 9.326, 14.921], [3.077, 5.172, 18.578], [8.079, 8.705, 22.959]]}, "structure_after_r2SCAN": {"cell_angstrom": [10.5, 10.5, 32.0], "elements": "O O Si O O O O Si Si O O Si O O O Si O O Si Si Si O O Si O O O Si O O Si Si O O O O O Si Si O O O Si Si O O Si O O Si O O O O O O O O O Si O Si Si O O O O Si Si O O Si Hf O O O Hf Hf O O O Hf O Hf O Hf Hf O O Hf Hf O O O O Hf O O O O Hf Hf O Hf Hf O O O O O O O O O Hf Hf Hf Hf O O O O O Hf O O Hf O O O O Hf O O O Hf Hf O O O Hf O O O O O Tc O O O Te Te Tc O O O Tc Tc O O O Tc O O O O O O O O O O O O Tc O O", "tags": "100010111010110001101101111100110011101101010001000101011110010100001000112212121111212222222122211212122112112211121222122111111112122211221221111111111111111111111111111111111", "positions_angstrom": [[10.218, 2.664, 11.219], [0.514, 7.755, 8.122], [7.578, 5.099, 6.161], [5.448, 2.96, 7.515], [10.169, 10.494, 11.181], [6.96, 9.418, 5.944], [8.763, 7.386, 11.389], [-0.033, 3.62, 12.442], [2.448, 0.66, 9.486], [1.35, 4.02, 5.576], [0.902, 9.269, 12.855], [0.034, 3.964, 6.561], [1.087, 1.488, 9.541], [3.371, 9.717, 13.33], [3.249, 5.728, 5.807], [6.077, 6.374, 8.414], [7.47, 6.648, 5.587], [9.938, 5.928, 9.843], [9.946, 1.326, 10.231], [3.808, 7.034, 6.571], [5.235, 3.127, 11.135], [5.904, 4.499, 11.853], [5.039, 7.69, 5.742], [9.675, 1.812, 14.784], [1.0, 6.623, 11.837], [8.232, 1.45, 10.532], [5.847, 1.696, 10.676], [5.538, 6.079, 11.461], [6.71, 7.757, 7.848], [0.316, 5.029, 7.752], [6.976, 0.63, 9.95], [2.286, 9.544, 12.026], [4.504, 6.445, 7.945], [2.979, 3.756, 7.648], [10.095, 3.092, 13.921], [2.663, 0.288, 11.099], [9.614, 4.995, 12.306], [4.164, 3.02, 8.472], [9.936, 6.288, 11.401], [9.873, 0.522, 13.886], [4.05, 3.232, 5.324], [2.037, 6.206, 9.53], [5.555, 2.891, 5.909], [9.899, 9.98, 12.666], [9.461, 0.794, 8.755], [3.743, 1.508, 8.88], [9.966, 0.881, 7.225], [6.973, 9.572, 10.664], [0.534, 10.145, 6.913], [2.902, 4.169, 6.056], [2.411, 9.718, 8.652], [6.112, 6.256, 9.983], [6.595, 4.036, 5.396], [4.083, 2.698, 12.269], [0.008, 2.388, 6.949], [8.427, 9.272, 12.839], [6.293, 7.385, 12.185], [3.854, 6.069, 11.587], [2.781, 8.287, 11.173], [0.559, 6.25, 8.763], [9.084, 4.483, 5.995], [7.547, 8.433, 11.717], [1.488, 8.949, 7.566], [4.52, 3.8, 9.843], [8.576, 0.774, 6.415], [6.12, 1.372, 5.734], [6.996, 5.216, 7.696], [7.029, 0.372, 6.67], [2.423, 6.727, 11.012], [2.605, 8.134, 6.68], [6.599, 0.377, 8.294], [6.583, 7.89, 6.223], [5.614, 4.394, 22.28], [1.748, 9.733, 22.95], [5.423, 6.034, 26.561], [0.504, 0.786, 24.755], [3.996, 0.777, 22.494], [1.615, 9.533, 25.037], [2.765, 2.462, 14.668], [8.281, 4.284, 24.557], [5.823, 0.802, 21.96], [7.128, 6.081, 19.851], [1.598, 2.396, 22.972], [9.096, 4.027, 22.461], [2.981, 2.536, 26.526], [-0.209, 6.077, 20.637], [9.529, 0.782, 26.142], [3.034, 0.787, 24.561], [8.23, 2.536, 26.517], [1.618, 2.536, 25.046], [6.865, 6.033, 25.034], [8.228, 6.038, 26.513], [5.425, 9.529, 26.562], [8.884, 5.226, 15.797], [0.172, 2.534, 26.569], [4.28, 0.78, 26.146], [3.032, 4.283, 24.562], [0.543, 4.34, 21.464], [8.041, 10.713, 20.312], [5.75, 4.281, 24.754], [2.436, 7.863, 22.332], [4.278, 7.781, 26.14], [6.676, 9.616, 18.059], [4.279, 4.282, 26.147], [6.867, 2.533, 25.039], [9.531, 1.996, 22.061], [4.818, 1.668, 19.528], [0.501, 4.284, 24.756], [4.27, 6.082, 22.281], [0.516, 7.375, 19.108], [8.279, 7.782, 24.55], [5.751, 0.782, 24.752], [-0.952, 5.973, 22.787], [2.753, 8.293, 20.379], [5.608, 7.726, 22.293], [9.526, 4.284, 26.145], [2.388, 4.147, 22.344], [1.615, 6.035, 25.04], [0.171, 6.036, 26.563], [8.283, 0.787, 24.555], [6.791, 6.049, 22.931], [3.029, 7.781, 24.556], [5.424, 2.53, 26.566], [7.813, 0.73, 22.253], [-0.096, 5.056, 18.699], [1.857, 5.994, 22.996], [0.635, 0.672, 21.967], [9.569, 9.969, 22.555], [4.194, 2.989, 22.534], [5.955, 7.528, 20.436], [8.554, 4.77, 20.706], [9.526, 7.783, 26.137], [8.34, 7.897, 15.679], [0.498, 7.784, 24.745], [2.981, 9.532, 26.512], [6.865, 9.532, 25.032], [1.967, 2.111, 16.497], [4.203, 9.131, 22.523], [5.749, 7.783, 24.744], [0.173, 9.53, 26.562], [9.093, 7.974, 22.575], [8.23, 9.534, 26.507], [2.98, 6.036, 26.517], [0.532, 10.142, 20.249], [3.158, 7.946, 15.561], [6.31, 6.123, 15.278], [6.571, 2.604, 15.992], [1.981, 1.335, 18.482], [2.834, 10.661, 16.051], [9.42, 9.596, 18.04], [3.218, 3.835, 13.485], [1.501, 8.97, 19.146], [8.049, 10.45, 18.54], [2.9, 3.688, 20.302], [6.796, 3.81, 17.143], [8.084, 1.951, 15.183], [1.087, 5.563, 17.485], [3.294, 2.296, 19.3], [7.416, 6.463, 17.928], [2.736, 1.078, 20.974], [3.496, 3.087, 17.727], [7.732, 6.414, 16.14], [7.179, 2.919, 22.808], [5.905, 4.619, 20.412], [0.65, 6.799, 16.427], [1.613, 3.928, 12.508], [5.683, 3.322, 14.734], [8.056, 1.477, 17.806], [0.487, 7.729, 21.719], [8.587, 7.32, 20.731], [0.126, 1.679, 16.084], [5.558, 1.407, 16.624], [5.304, 9.544, 15.306], [1.34, 4.108, 16.505], [3.66, 9.461, 15.072], [2.596, 5.874, 18.168], [7.137, 9.167, 22.85]]}, "run_times": ["melt and quench of 2 cells with the learned potential PET-MAD, 64 runs (177 atoms): 2,347 to 5,969 s each on 4 vCPUs (AMD EPYC, Intel Xeon).", "r²SCAN relaxation, 125 runs (177 atoms): 145 to 1,381 s each on 16 vCPUs (AMD EPYC, Intel Xeon).", "HSE06 single point, 3 runs (177 atoms): 746 to 1,164 s each on 16 vCPUs (AMD EPYC)."]}